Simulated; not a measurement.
{"material": "amorphous Si₇₄Mg₁₈B₈ oxynitride with 15% N", "nominal_atomic_percent": {"B": 3.01, "Mg": 6.78, "N": 9.35, "O": 52.99, "Si": 27.86}, "how_its_cells_were_made": "The learned potential PET-MAD-S 1.6 cooled 6 melts of about 97 atoms (starting temperature 4000 to 4500 K) at 110 to 120 K/ps, with its pressure corrected to DFT's, to 45% of their starting temperature, and then to 300 K in a few ps. VASP, in r²SCAN+rVV10 without spin, then relaxed each glass's atoms and volume at 0 K. Springs kept the hot anions from pairing. So fast a quench leaves more disorder than a real glass has, and the composition may really crystallise or unmix.", "cell": "Number 2 of 6. One cell's values scatter about the glass's.", "atoms_in_the_cell": {"B": 3, "Mg": 6, "N": 9, "O": 51, "Si": 27}, "structure": {"method": "A learned potential's quench, last relaxed in r²SCAN+rVV10 by our DFT code.", "cubic_cell_side_angstrom": 10.467, "positions_angstrom": {"B": [[1.54, 2.9, 4.53], [1.25, 2.51, 8.6], [4.24, 2.07, 2.13]], "Mg": [[5.79, 9.72, 4.03], [10.16, 8.23, 9.68], [5.93, 5.88, 4.87], [8.46, 0.69, 4.46], [6.26, 2.98, 3.92], [9.35, 3.47, 8.8]], "N": [[3.06, 2.23, 1.34], [2.4, 2.31, 5.55], [4.84, 8.59, 10.3], [0.24, 9.1, 8.06], [0.22, 2.48, 4.83], [3.04, 8.83, 8.62], [1.97, 7.84, 6.29], [7.29, 7.78, 4.21], [4.13, 9.25, 2.6]], "O": [[1.29, 9.75, 1.72], [2.09, 4.76, 1.09], [5.09, 6.8, 1.82], [5.95, 4.87, 0.32], [9.87, 0.37, 6.05], [7.84, 6.31, 6.33], [1.94, 3.53, 3.38], [2.5, 7.37, 0.6], [4.53, 0.46, 5.53], [5.45, 9.96, 7.83], [6.93, 0.06, 5.6], [8.06, 2.58, 4.51], [0.02, 6.4, 1.27], [1.76, 5.95, 4.81], [4.0, 3.46, 9.6], [1.07, 6.29, 9.43], [4.02, 6.11, 9.37], [5.82, 4.54, 8.2], [8.72, 7.0, 9.87], [10.05, 5.25, 7.58], [9.54, 3.94, 2.69], [1.88, 0.11, 6.65], [0.45, 2.66, 1.17], [0.4, 2.18, 7.58], [9.93, 7.48, 4.99], [6.78, 0.67, 3.08], [8.4, 8.75, 6.65], [5.4, 2.03, 1.42], [9.68, 9.96, 0.26], [4.34, 2.08, 3.53], [6.09, 4.77, 3.09], [9.17, 2.08, 10.11], [9.05, 4.46, 0.21], [6.0, 4.02, 5.59], [9.37, 4.77, 5.07], [6.02, 1.99, 7.3], [1.62, 8.26, 3.6], [4.32, 0.76, 9.78], [2.35, 5.28, 7.26], [7.23, 0.45, 0.29], [8.52, 0.17, 8.42], [2.42, 0.29, 3.87], [7.83, 2.59, 1.66], [8.04, 3.8, 7.29], [2.09, 1.71, 9.23], [7.76, 6.34, 1.77], [9.29, 8.46, 2.29], [1.02, 3.81, 9.06], [6.67, 8.76, 1.84], [4.34, 6.39, 5.75], [9.57, 0.52, 2.83]], "Si": [[9.01, 6.05, 0.61], [9.4, 3.38, 4.21], [1.08, 7.44, 4.87], [2.81, 6.33, 6.05], [1.09, 5.21, 8.22], [4.92, 4.77, 9.5], [6.13, 5.59, 1.74], [6.37, 3.55, 7.05], [1.79, 9.12, 7.41], [3.39, 1.28, 4.7], [8.65, 0.55, 9.98], [1.8, 3.29, 1.8], [6.85, 1.31, 1.62], [2.46, 9.45, 2.88], [3.42, 2.04, 10.13], [7.81, 7.93, 2.62], [3.52, 7.62, 9.78], [0.86, 1.38, 6.13], [8.39, 7.65, 5.5], [5.09, 8.43, 1.51], [5.81, 0.51, 6.62], [1.46, 6.13, 0.59], [9.33, 3.11, 1.24], [4.45, 9.77, 9.1], [8.83, 5.05, 6.52], [10.13, 9.87, 1.9], [9.43, 9.83, 7.29]]}}, "density": {"method": "The volume that VASP's r²SCAN+rVV10 gave after the learned potential's quench.", "known_error": "It was 4% from the measured density (root mean square) in 45 oxide glasses and dense films.", "g_per_cm3": 2.72}, "thermal_conductivity": {"method": "Calculated by the harmonic theory of Allen and Feldman, in r²SCAN+rVV10 without spin, by our plane-wave PAW DFT code. That relaxed the cell's atoms again at its volume, to 0.003 eV/Å, and found its force constants by perturbation theory, at 500 eV and Γ. They were interpolated to 4×4×4 wavevectors, with the long-ranged forces of the Born charges. A mode's diffusivity sums its couplings to the others by the heat flux, and we gave that sum's delta function a Gaussian's standard deviation of 1.6 meV, which is four spacings of the lower half of the modes. The modes have Bose–Einstein statistics, and the structure is frozen at every temperature. Anharmonicity, the long free paths of sound waves, any electrons' heat and a film's interfaces are left out.", "known_error": "It usually reads low, and it failed its check on films. For about 55 bulk oxide glasses at room temperature, it gave a median 0.8 of the measured value, and 0.65 to 1.1 for eight in ten. About a quarter of those were measured as diffusivities, which we multiplied by our own heat capacities. For 19 oxide and nitride films the median was 0.8 too, but that range was 0.5 to 1.6, and it predicted the changes between one laboratory's films no better than assuming none. In–Zn and In–Ga–Zn oxides read 0.45 to 0.75, and no oxide of Hf or Zr could be checked. Other temperatures are nearly unchecked, and the cold values can be much lower still, as Si₃N₄'s was at 100 K.", "at_300_k_w_per_m_k": 1.1, "along_x_y_and_z_at_300_k_w_per_m_k": [1.07, 1.1, 1.13], "by_temperature_w_per_m_k": {"100 K": 0.5, "150 K": 0.731, "200 K": 0.895, "250 K": 1.01, "300 K": 1.1, "400 K": 1.22, "500 K": 1.29, "600 K": 1.34}}, "dielectric_response": {"method": "Perturbation theory in r²SCAN+rVV10 by our DFT code, on a shifted 2×2×2 mesh, with the ions' part from the harmonic modes at Γ. One soft mode can dominate that part in a cell.", "known_error": "These weren't themselves checked against measurements. In 356 oxide cells both constants were a median 2% above those of a method in VASP, whose static constant erred by about 25% against measured oxides. That one was 1.6 to 1.8 times too high for five of nine films with much La or Zr, and only 0.4 to 0.6 of the four highest measured constants, those of Nb₂O₅, SrTa₂O₆, LaLuO₃ and a bismuth borate.", "electronic_dielectric_constant": 2.68, "static_dielectric_constant": 6.22, "mean_born_charges_e": {"B": 2.05, "Mg": 2.1, "N": -2.02, "O": -1.74, "Si": 3.27}}, "run_times": ["r²SCAN+rVV10 relaxation, perturbation theory with a field and Allen–Feldman sums in our DFT code (96 atoms): 326 s on 16 vCPUs (AMD EPYC)."]}